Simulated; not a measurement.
{"formula": "Sr3Ni2O6", "space_group": "R-3c", "property": "magnetic ordering temperature, exchange couplings and magnons", "method": {"name": "r²SCAN+U (U = 2.4 eV on Ni) fit to collinear orders' energies, with a classical Monte Carlo", "program": "The DFT code and UppASD 6.0.2", "known_error": "On oxides and fluorides with a U it was mostly too low, and came within a quarter of the measured ordering temperature for 7 of 9 in our first test but only 1 of 11 in a second, where it gave 0.1 to 2 times the measured one, and it was far too high for a ferromagnetic iodide."}, "notes": ["These values belong to the calculated collinear order, which may well not be the real one, and another order would have others.", "The couplings are from the energies of collinear orders, with the relaxed crystal held. 11 runs were made, in cells of up to 44 atoms. The k-meshes have 18 to 54 points.", "The model leaves out anisotropy, which can hold a collinear order against a small gain.", "The Curie–Weiss temperature is much rougher than an ordering temperature, and can have the wrong sign where couplings compete.", "A coupling's neighbours are the number of such pairs that an atom of its first site has, on average.", "With the same couplings, quantum spins S would have mean-field and Curie–Weiss temperatures (S + 1)/S times as large as these classical ones.", "With a U the couplings and magnons may still be too strong. Classical spins order too low, which can hide that in the temperature.", "An element's sites are numbered as they come in the structure.", "The remaining notes are on the crystal's structure and ground state.", "In our tests on oxides of divalent Mn or Ni, the gap in r²SCAN with a U was mostly too narrow, by up to 1.8 eV.", "r²SCAN+U can choose the wrong magnetic order, or give one to a crystal that really has none."], "caution": "Some of these results are doubtful; see the notes after them.", "structure": {"cell": {"a": 9.486, "c": 10.777}, "sites": [["Sr", "18e", 0.3663, 0, 0.25], ["Ni", "6a", 0, 0, 0.25], ["Ni", "6b", 0, 0, 0], ["O", "36f", 0.0252, 0.1691, 0.3917]], "relaxed_in": "r²SCAN+U (U = 2.4 eV on Ni)", "starting_structure": "a guess, made by putting other elements into another crystal's structure, and relaxing or resizing it with learned potentials"}, "values": {"curie_temperature_K": null, "mean_field_temperature_K": null, "curie_weiss_temperature_K": -0.78, "model_keeps_the_order": false, "magnon_bandwidth_meV": null, "mean_spins_with_what_they_induce_μB": {"Ni1": 2.0}, "chief_couplings": [{"pair": "Ni1–Ni1", "distance_Å": 5.39, "neighbours": 2, "J_meV": 0.21}, {"pair": "Ni1–Ni1", "distance_Å": 5.76, "neighbours": 6, "J_meV": -0.01}, {"pair": "Ni1–Ni1", "distance_Å": 6.55, "neighbours": 6, "J_meV": -0.02}, {"pair": "Ni1–Ni1", "distance_Å": 9.03, "neighbours": 6, "J_meV": -0.07}]}, "ground_state": {"method": "r²SCAN+U", "program": "dft", "energy_above_hull_meV_per_atom": 0, "magnetic_order": "ferromagnetic", "kind_of_order_is_decided_in_this_method": false}, "notes_on_the_results": {"notes": ["They are fitted to E = −Σ J e·e over pairs of unit vectors, so a positive J favours parallel spins. There are 4 couplings, out to 9.0 Å, which take in those of longer bonds. The fit misses the energies by 0.00 meV per spin, where those energies span 0.76 meV per spin. One of the orders lies 0.42 meV per spin below the calculated order.", "All of one atom's couplings add up to: Ni1 −0.20 meV.", "Cooled in UppASD, the model ends in a spiral with a period of about 8.2 Å, 0.52 meV per spin below this order. In that state the Ni1–Ni1 pairs at 6.55 Å that are parallel in this order have a mean cosine of −0.22, and the Ni1–Ni1 pairs at 9.03 Å that are parallel in this order have a mean cosine of −0.90.", "In a classical Monte Carlo (UppASD) the cooled state orders at 2.2 K, against 3.1 K in mean field. Since that state isn't the collinear order that was calculated, neither of its temperatures is given as a value. The order's stiffness depends on distant couplings, which stand in for all longer ones, so the Monte Carlo's figure is rough.", "The remaining notes are on the crystal's structure and ground state.", "The magnetic order is undecided, since the lowest states are too close to rank with confidence.", "The gap depends on the order: in r²SCAN+U and on the same k-points, another state, with opposed spins and no net moment, has a gap that is 0.06 eV wider."]}, "run_times": {"this_property": ["r²SCAN+U single point, 2 runs (22 atoms, 54 k-points, spin-polarised): 26 to 36 s each on 4 vCPUs (AMD EPYC).", "r²SCAN+U single point, 9 runs (44 atoms, spin-polarised): from 22 s (20 k-points) to 93 s (18 k-points) on 16 vCPUs, summing to 6.1 min.", "UppASD, classical Heisenberg Monte Carlo temperature scan with the model's ground state (2 spins and 20 couplings per cell, supercells of some thousands of spins): 25 s on 16 vCPUs (Intel Xeon).", "Together these used 1.8 vCPU-hours."]}}